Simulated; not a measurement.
{"property": "core-level binding energies and their shifts (XPS)", "surface": "α-cristobalite SiO₂(101) with 4.9 single silanols per nm²", "species": "What this step leaves on the surface.", "step": "Co-reactant's ligand exchange, on α-cristobalite SiO₂(101) with 4.9 single silanols per nm²: first SiMe₂(NMe₂)₂ binds at O–H and loses NMe₂ as HNMe₂; and in this step H₂O replaces the grafted group's Me with OH, releasing CH₄", "equation": "O–SiMe₂(NMe₂)* + H₂O → O–SiMe(NMe₂)(OH)* + CH₄", "notation": "A star marks what is bound to the surface. The atoms before a grafted atom count the surface's hydrogens that its ligands have taken, and it may be bonded to more. Me is methyl and NMe₂ is dimethylamido.", "molecules": ["SiMe₂(NMe₂)₂, bis(dimethylamino)dimethylsilane", "H₂O, water", "CH₄, methane"], "structure_from": "r²SCAN+rVV10 in our DFT code relaxed it, after a search with a learned potential. In that functional the step's energy is -1.41 eV, where a negative one is downhill. That doesn't show that the step occurs, and the product may have lower forms.", "series": ["Core levels after a step on α-cristobalite SiO₂(101) with 4.9 single silanols per nm²: first Si(NMe₂)₂L₂ binds at O–H and loses NMe₂ as HNMe₂; and in this step H₂O replaces the grafted group's L with OH, releasing HL, changing the ligand L", "Core levels after a step on α-cristobalite SiO₂(101) with 4.9 single silanols per nm²: first a precursor of Si binds at O–H and loses NMe₂ as HNMe₂; and in this step H₂O replaces the grafted group's Me with OH, releasing CH₄, changing the rest of the precursor", "Core levels after a step on α-cristobalite SiO₂(101) with 4.9 single silanols per nm²: first SiMe₂(NMe₂)₂ binds at O–H and loses NMe₂ as HNMe₂; and in this step H₂O replaces the grafted group's L with OH, releasing HL, changing which ligand L reacts"], "slab": "The slab was cut from the bulk crystal, with two sheets of tetrahedra. Its lowest layers are held at the bulk's places, and their cut bonds are capped with H. Its top was annealed with the learned potential PET-MAD-S 1.6, and r²SCAN+rVV10 then chose among several forms. Here its cell has 65 O, 33 Si, 25 H, 3 C and N in all, on 1.63 nm², which makes 0.61 of the added species per nm².", "definition": "A binding energy is the energy that takes one electron out of that atom's core shell, with the other electrons relaxed and the nuclei held, as in the main line of an X-ray photoelectron spectrum (XPS). It counts from the clean face's vacuum level, with the substrate's own lines held where they are on the clean face, as spectra are aligned in practice. A measured spectrum counts from the sample's Fermi level, and so lies several eV lower, so it's the distances between the lines here, the substrate's included, that compare with one. A shift is this line less the other, so that a positive one is a higher binding energy. Its initial-state part is the change in the depth of the shell's Kohn–Sham level without a hole, and its final-state part is the rest, which is negative where the hole is better screened. Satellites, multiplets and vibrations are left out.", "method": "Plane-wave PAW DFT in VASP 6.6.1, in r²SCAN, HSE06 and PBEsol, all on that one structure, with a cutoff of 450 eV, real-space projectors, Gaussian smearing of 0.05 eV, the Γ point, and the Coulomb kernel cut off across the vacuum. The PAW files are O, Si_GW, H, C and N_GW. Each energy is the difference of two self-consistent total energies, with and without the hole (ΔSCF). The hole is spherical and has no spin, and the rest of the core is frozen. The runs have no spin. The electron leaves the slab. Our own classical correction turns the thin slab, with a hole in every cell, into a thick solid with one hole. It treats the hole as a charge in a layered dielectric (after Komsa and Pasquarello, Phys. Rev. Lett. 110, 095505, 2013), whose permittivity is the slab's own answer to a field in r²SCAN. With a hole the bands' fillings are held, with few or no empty bands, so VASP's warnings of too few bands and of their order are expected. The energy is minimised until a step gains under 3 meV, or for at most 16 steps (twice, if those still gain over 30), in PBEsol from the ground state's orbitals, and then in each other functional from the last one's. That aims at the state which grows out of the ground state, though where the hole pulls an empty level down, electrons can drift into it. Charges are Bader's, from critic2, and count the hole's own. They're only a rough guide to a shift, since a hole makes its atom's basin swell, and the border between two atoms of one element moves easily. So a species' gain of Bader electrons overstates what the hole draws from the slab, most of all where its atom is bonded to the surface. A bond here is a distance within about 0.4 Å of the sum of two covalent radii. For H that is 0.3 Å, so a line's fragment may be named without an H that bridges to the surface.", "scale": "The calculation gives only differences, so each functional is made to match one measured line of each element, which no shift depends on: Si 2p3/2 at 107.1 eV in SiH4 gas (our estimate from the 107.3 eV that Ozaki et al., 2016 give for Si 2p, which we take for the doublet's centre); O 1s at 539.9 eV in H2O gas (as given by Ozaki et al., 2016); N 1s at 405.52 eV in NH3 gas (as given by Jana and Herbert, 2023); C 1s at 290.84 eV in CH4 gas (as given by Wang and Chong, 2025).", "known_errors": "Our lab check was on OH, water and small molecules on oxides, half of them on TiO₂. r²SCAN missed 14 measured shifts between two lines of one element in one sample by 0.30 eV on average, or 11% of their mean size (HSE06 by 0.31 eV and PBEsol by 0.29 eV), and by 1.1 at most, and had the right sign in 14 of the 14 of 0.2 eV or more. It missed 4 distances between lines of unlike elements by 0.34 eV on average, or 0.16% (HSE06 by 0.26 eV and PBEsol by 0.53 eV), and by 0.5 at most. That met our own marks. It had no case like this one, with such a species on this sort of substrate, so these values' errors may be larger. On the molecules by which we chose the PAW files, r²SCAN's shifts differed on average from those of all-electron PySCF, whose whole core relaxes, by 0.18 eV for Si (7%; 6 molecules; 0.11 eV in the final-state part alone), 0.03 eV for O (2%; 8 molecules; 0.05 eV in the final-state part alone), 0.04 eV for N (1%; 8 molecules; 0.02 eV in the final-state part alone) and 0.05 eV for C (1%; 10 molecules; 0.03 eV in the final-state part alone). In tests on a few insulators and semiconductors, a line moved by 0.03 eV on average and 0.16 at most with the holes twice as far apart, at the same coverage (21 holes, in PBEsol); by 0.03 eV on average and 0.10 at most with a thicker slab (9 holes, in PBEsol); by 0.01 eV on average and 0.08 at most with a finer k-mesh (15 holes, in PBEsol); by 0.03 eV on average and 0.13 at most with a cutoff of 600 eV and exact projectors (9 holes, in r²SCAN). Between our thin slabs of one compound, the distance of the substrate's own lines from each other varies by up to about 0.4 eV (0.7 in SrTiO₃). No shift of a surface species from a free molecule was checked against measurements, and such a one also has the error of the face's vacuum level. The lines are for this coverage, and include the field of the species in the other cells. In three PBEsol tests outside metals, a quarter of the coverage moved a line by 0.14 to 0.37 eV, or 14 to 27% of the species' change to the vacuum level. A line also depends on its structure: bonds 0.02 Å shorter moved one molecule's Hf 4f by 0.22 eV.", "substrate": {"about": "Its own lines are of a hole on one atom near the clean slab's middle, which is only 4 Å under its outermost atoms, moved by their initial-state shifts to the mean of that element's atoms there.", "binding_energy_eV": {"Si 2p3/2": {"r²SCAN": 108.64, "HSE06": 108.69, "PBEsol": 108.4}, "O 1s": {"r²SCAN": 537.97, "HSE06": 537.95, "PBEsol": 537.94}}, "electronic_permittivity_in_the_slab's_middle_in_r²SCAN": 2.2, "change_of_the_vacuum_level_from_the_clean_face's_in_r²SCAN_eV": -0.4}, "lines": [{"line": "Si 2p3/2", "atom": "Si1", "which_is": "Si in C3H10NOSi, bonded to O, N and C, and to O of the surface", "atoms_like_it_with_itself": 1, "bond_lengths_ang": {"O": [1.65], "N": [1.73], "C": [1.84], "surface O": [1.62]}, "height_over_the_clean_face's_outermost_heavy_atom_ang": 1.4, "binding_energy_eV": {"r²SCAN": 107.48, "HSE06": 107.52, "PBEsol": 107.36}, "shifts": [{"from": "the substrate's own line", "eV": {"r²SCAN": -1.17, "HSE06": -1.17, "PBEsol": -1.05}, "initial-state_part_in_r²SCAN_eV": -1.05, "final-state_part_in_r²SCAN_eV": -0.12}, {"from": "free SiMe2(NMe2)2's Si bonded to 2 N and 2 C", "eV": {"r²SCAN": 1.54, "HSE06": 1.55, "PBEsol": 1.45}, "initial-state_part_in_r²SCAN_eV": 1.78, "final-state_part_in_r²SCAN_eV": -0.24}], "in_r²SCAN": {"bader_charge_without_and_with_the_hole_e": [3.07, 2.92], "species'_gain_of_bader_electrons_with_the_hole": 0.21, "correction_for_the_hole's_images_already_included_eV": 2.23}}, {"line": "O 1s", "atom": "O2", "which_is": "O in C3H10NOSi, bonded to H and Si", "atoms_like_it_with_itself": 1, "bond_lengths_ang": {"H": [0.97], "Si": [1.65]}, "hydrogen_bonds": ["accepted from O, 1.80 Å from the H", "donated to O, 1.91 Å from the H"], "height_over_the_clean_face's_outermost_heavy_atom_ang": 1.1, "binding_energy_eV": {"r²SCAN": 538.18, "HSE06": 538.16, "PBEsol": 538.16}, "shifts": [{"from": "the substrate's own line", "eV": {"r²SCAN": 0.2, "HSE06": 0.2, "PBEsol": 0.22}, "initial-state_part_in_r²SCAN_eV": -0.07, "final-state_part_in_r²SCAN_eV": 0.27}, {"from": "free H2O's O bonded to 2 H", "eV": {"r²SCAN": -1.72, "HSE06": -1.74, "PBEsol": -1.74}, "initial-state_part_in_r²SCAN_eV": 0.51, "final-state_part_in_r²SCAN_eV": -2.23}], "in_r²SCAN": {"bader_charge_without_and_with_the_hole_e": [-1.46, -0.86], "species'_gain_of_bader_electrons_with_the_hole": 0.13, "correction_for_the_hole's_images_already_included_eV": 2.18}}, {"line": "N 1s", "atom": "N3", "which_is": "N in C3H10NOSi, bonded to 2 C and Si", "atoms_like_it_with_itself": 1, "bond_lengths_ang": {"C": [1.46, 1.47], "Si": [1.73]}, "hydrogen_bonds": ["accepted from O, 2.01 Å from the H"], "height_over_the_clean_face's_outermost_heavy_atom_ang": 1.7, "binding_energy_eV": {"r²SCAN": 404.25, "HSE06": 404.3, "PBEsol": 404.41}, "shifts": [{"from": "free SiMe2(NMe2)2's N bonded to 2 C and Si", "eV": {"r²SCAN": 0.6, "HSE06": 0.62, "PBEsol": 0.59}, "initial-state_part_in_r²SCAN_eV": 1.2, "final-state_part_in_r²SCAN_eV": -0.6}], "in_r²SCAN": {"bader_charge_without_and_with_the_hole_e": [-1.53, -1.32], "species'_gain_of_bader_electrons_with_the_hole": 0.11, "correction_for_the_hole's_images_already_included_eV": 2.26}}, {"line": "C 1s", "atom": "C4", "which_is": "C in C3H10NOSi, bonded to 3 H and N", "atoms_like_it_with_itself": 2, "bond_lengths_ang": {"H": [1.09, 1.09, 1.1], "N": [1.47]}, "height_over_the_clean_face's_outermost_heavy_atom_ang": 1.7, "binding_energy_eV": {"r²SCAN": 291.05, "HSE06": 291.08, "PBEsol": 291.02}, "shifts": [{"from": "free SiMe2(NMe2)2's C bonded to 3 H and N", "eV": {"r²SCAN": 0.02, "HSE06": 0.03, "PBEsol": 0.0}, "initial-state_part_in_r²SCAN_eV": 0.59, "final-state_part_in_r²SCAN_eV": -0.57}], "in_r²SCAN": {"bader_charge_without_and_with_the_hole_e": [0.33, -0.75], "species'_gain_of_bader_electrons_with_the_hole": 0.07, "range_of_the_like_atoms'_initial-state_shifts_from_this_one_eV": [0.0, 0.22], "correction_for_the_hole's_images_already_included_eV": 2.25}}, {"line": "C 1s", "atom": "C5", "which_is": "C in C3H10NOSi, bonded to 3 H and Si", "atoms_like_it_with_itself": 1, "bond_lengths_ang": {"H": [1.09, 1.09, 1.09], "Si": [1.84]}, "height_over_the_clean_face's_outermost_heavy_atom_ang": 2.8, "binding_energy_eV": {"r²SCAN": 290.13, "HSE06": 290.17, "PBEsol": 290.17}, "shifts": [{"from": "free SiMe2(NMe2)2's C bonded to 3 H and Si", "eV": {"r²SCAN": 0.55, "HSE06": 0.57, "PBEsol": 0.53}, "initial-state_part_in_r²SCAN_eV": 0.89, "final-state_part_in_r²SCAN_eV": -0.34}], "in_r²SCAN": {"bader_charge_without_and_with_the_hole_e": [-0.77, -1.4], "species'_gain_of_bader_electrons_with_the_hole": 0.08, "correction_for_the_hole's_images_already_included_eV": 2.34}}, {"line": "O 1s", "atom": "O6", "which_is": "surface O bonded to Si, and to Si of the species", "atoms_like_it_with_itself": 1, "bond_lengths_ang": {"Si": [1.6], "species Si": [1.62]}, "height_over_the_clean_face's_outermost_heavy_atom_ang": 0.1, "binding_energy_eV": {"r²SCAN": 537.79, "HSE06": 537.75, "PBEsol": 537.79}, "shifts": [{"from": "the substrate's own line", "eV": {"r²SCAN": -0.19, "HSE06": -0.21, "PBEsol": -0.15}, "initial-state_part_in_r²SCAN_eV": -0.21, "final-state_part_in_r²SCAN_eV": 0.02}], "in_r²SCAN": {"bader_charge_without_and_with_the_hole_e": [-1.63, -0.91], "correction_for_the_hole's_images_already_included_eV": 2.11}}], "agreement_of_the_functionals": {"shifts_whose_sign_they_agree_on": 7, "shifts_whose_sign_they_disagree_on": 0, "other_shifts_within_0.1_eV_of_zero_in_one_or_more": 1, "their_mean_span": "0.05 eV, or 7% of the shifts' mean size"}, "clean_face's_top_atoms'_binding_energies_in_r²SCAN_eV": ["O bonded to H and Si, 0.3 Å deep: 538.52", "Si bonded to 4 O, 1.4 Å deep: 108.74", "O bonded to 2 Si, 1.3 Å deep: 538.13", "Si bonded to 4 O, 1.8 Å deep: 108.64", "O bonded to 2 Si, 1.9 Å deep: 538.04", "Si bonded to 4 O, 2.3 Å deep: 108.73", "O bonded to 2 Si, 2.9 Å deep: 537.98", "Si bonded to 4 O, 2.9 Å deep: 108.63"], "structure": {"about": "In Å, with z along the outward normal. The atoms with lines are numbered, and the rest of the species and the slab's nearest atoms follow.", "cell_ang": [[12.857, 0.0, 0.0], [-2.052, 12.692, 0.0], [0.0, 0.0, 22.0]], "atoms": ["Si1 0.00 0.00 0.00", "O2 -1.29 -0.98 -0.30", "N3 1.39 -1.00 0.25", "C4 2.68 -0.29 0.31", "C5 -0.48 1.11 1.39", "O6 0.35 0.91 -1.30", "H -1.40 1.65 1.15", "H 0.30 1.84 1.60", "H -0.66 0.54 2.31", "C 1.31 -2.02 1.29", "H 0.34 -2.52 1.26", "H 1.46 -1.60 2.30", "H 2.09 -2.77 1.13", "H 3.49 -1.01 0.22", "H 2.80 0.26 1.25", "H 2.75 0.42 -0.52", "H -1.06 -1.75 -0.85", "Si 0.53 1.48 -2.78", "H -2.62 -0.08 -1.11", "O 0.30 -2.82 -1.66", "H 1.00 -2.27 -1.25", "O 4.05 -2.60 -1.42", "O 1.78 2.50 -2.75", "O -0.82 2.28 -3.18", "O 0.75 0.30 -3.87", "O -3.18 0.42 -1.73", "O -2.50 -1.65 -3.26", "O 2.92 -0.94 -3.15", "H 4.10 -3.56 -1.45", "Si 0.33 -3.41 -3.17", "Si 4.25 -1.81 -2.82", "H -3.26 2.92 -1.30", "O -1.17 -3.84 -3.56", "Si -2.64 -3.20 -3.71", "O 5.50 -0.79 -2.74", "Si -3.33 -0.25 -3.20"]}, "run_times": ["the ground state of a slab in VASP, in PBEsol and then r²SCAN and then HSE06, with its answer to a field (127 atoms): 1,507 s on 16 vCPUs (AMD EPYC).", "a core hole of a slab in VASP, in PBEsol and then r²SCAN and then HSE06, 6 runs (127 atoms): 531 to 1,030 s each on 16 vCPUs (AMD EPYC, Intel Xeon)."]}